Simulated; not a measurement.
{"formula": "GeSb4Se4", "space_group": "P-3m1", "property": "Mössbauer parameters", "of": {"nucleus": "121Sb"}, "method": {"name": "r²SCAN+rVV10", "program": "dft", "known_error": "These runs use's own PAW data, which differ from the ground state's."}, "notes": ["The parameters are for atoms at rest. Velocities are for the γ ray of 37.13 keV. The coupling is eQVzz, for the ground level's tabulated quadrupole moment Q of −543 mb (Stone, IAEA, INDC(NDS)-0833, 2021). A site's number counts its element's sites in the structure's order.", "Spin–orbit coupling is left out, which can move the gradients at and beside Sb. In our tests it moved some heavy elements' by next to nothing, and Bi's in Bi₂Se₃ by over half.", "The remaining notes are on the crystal's structure and ground state.", "The ground state's two gaps alone don't show whether spin–orbit coupling has inverted the bands."], "caution": "The crystal's structure or ground state is in some doubt; see the notes after the results.", "values": {"sites": {"Sb1": {"isomer_shift_mm_per_s": -7.07, "quadrupole_coupling_mm_per_s": 0.96, "Vzz_1e21_V_per_m2": -2.19, "asymmetry": 0, "Vzz_axis": "along c"}, "Sb2": {"isomer_shift_mm_per_s": -2.74, "quadrupole_coupling_mm_per_s": 2.66, "Vzz_1e21_V_per_m2": -6.06, "asymmetry": 0, "Vzz_axis": "along c"}}, "mean_isomer_shift_mm_per_s": -4.91}, "structure": {"cell": {"a": 4.074, "c": 17.023}, "sites": [["Ge", "1a", 0, 0, 0], ["Sb", "2d", "1/3", "2/3", 0.2009], ["Sb", "2d", "1/3", "2/3", 0.5474], ["Se", "2c", 0, 0, 0.2906], ["Se", "2d", "1/3", "2/3", 0.9084]], "relaxed_in": "r²SCAN+rVV10", "starting_structure": "a calculated one, made by putting other elements into a structure from the Materials Project or the Crystallography Open Database and relaxing it with the learned potential PET-OMat"}, "ground_state": {"method": "r²SCAN+rVV10", "program": "dft", "energy_above_hull_meV_per_atom": 36, "magnetic_order": "none"}, "notes_on_the_results": {"notes": ["By Löwdin's projections in the DFT code, Sb1's valence shell holds 1.93 s and 2.50 p electrons, of which the p orbital along the axis of Vzz holds 0.84 electrons, and the two across it 0.83 each on average; Sb2's valence shell holds 1.81 s and 3.13 p electrons, of which the p orbital along the axis of Vzz holds 1.12 electrons, and the two across it 1.01 each on average. These counts move charge from anions to cations, so they compare only between sites with like neighbours, and to about 0.03 electron. In our tests an imbalance of under 0.2 electron followed the gradient poorly. In a few test crystals an s electron was worth about −19 mm/s of shift, and a p electron +1.", "The isomer shift is against InSb, from the density at the nucleus by a straight line that is fitted to the measured shifts of 16 sites. How well it ranks similar crystals hasn't been tested.", "The remaining notes are on the crystal's structure and ground state.", "The ground state's bands, in r²SCAN+rVV10, touch or overlap only slightly, and that functional can close a real gap."]}, "run_times": {"this_property": ["r²SCAN+rVV10 single point with electric field gradients (9 atoms, 1,764 k-points): 80 s on 4 vCPUs (Intel Xeon).", "r²SCAN+rVV10 single point with electric field gradients on a coarser k-mesh as a check (9 atoms, 972 k-points): 32 s on 4 vCPUs (Intel Xeon).", "r²SCAN+rVV10 single point (9 atoms, 441 k-points): 12 s on 16 vCPUs (AMD EPYC).", "Together these used 11 vCPU-minutes."]}}